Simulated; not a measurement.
{"formula": "Ba3AlSb3", "space_group": "Cmce", "property": "orbital make-up of the electronic states", "method": {"name": "r²SCAN+rVV10, with Löwdin's projections of the states", "program": "our DFT code", "known_error": "In our tests on 61 crystals, our DFT code and VASP agreed within 0.05 eV on a centre and 1 point on a share nine times in ten, but another choice of orbitals often changes a share by 10 to 60% of itself, and typically moves a centre by 0.1 eV, or by 0.3 for an early metal's d and 0.7 for a metal's p."}, "notes": ["Our DFT code projects the states on free atoms' orbitals, made orthogonal by Löwdin's method, and our own script averages over energy, so counts and shares are approximate.", "A shell's centre is the mean energy of the middle 80% of its filled states, over all its element's atoms, and its marks are the means around their 10% and 90% points. Its count includes its share of the bonds, so a formally empty shell has one too.", "Energies are from the valence-band top, and states are counted down to −17 eV. A shell may have gaps between its marks, so its centre is a mean and needn't be a level. Weight in a distant band can pull a mark far out, and the centre too.", "The shares of the highest filled and the lowest empty state are means over any states that are degenerate with them. Those within 0.3 eV can differ, since a flatter band nearby can outweigh that state.", "The rest of the states lies in shells that aren't named, such as most elements' outer s, or in no orbital, as between the atoms. Most metals' empty p shells aren't projected on, so their neighbours' counts and shares take in part of that weight.", "The empty d shell of Ba is projected on for the shares, and not for the counts.", "The d shell of Ba is wide enough to take in part of the neighbours' states, so its weight in the filled states can be too high.", "These states are calculated without spin–orbit coupling, which would split Ba 5p and Sb 5p.", "The remaining notes are on the crystal's structure and ground state.", "Without spin–orbit coupling, a narrow gap in r²SCAN+rVV10 of a compound of Sb, Te, Hg or Tl can be too wide as well as too narrow.", "With spin–orbit coupling a gap in r²SCAN+rVV10 is usually too narrow, so it needn't be nearer the real one than the gap without."], "caution": "The crystal's structure or ground state is in some doubt; see the notes after the results.", "values": {"filled_shells": {"Ba 5p": {"electrons_per_atom": 6.0, "centre_eV": -13.47, "lower_mark_eV": -13.6, "upper_mark_eV": -13.3}, "Al 3p": {"electrons_per_atom": 2.1, "centre_eV": null, "lower_mark_eV": null, "upper_mark_eV": -1.6}, "Sb 5s": {"electrons_per_atom": 1.7, "centre_eV": -8.34, "lower_mark_eV": -9.3, "upper_mark_eV": -5.9}, "Sb 5p": {"electrons_per_atom": 4.5, "centre_eV": -1.33, "lower_mark_eV": -3.4, "upper_mark_eV": -0.4}}, "shares_within_0.3_eV_of_the_valence_band_top_percent": {"Sb 5p": 81, "Ba 5d": 14, "the rest": 4}, "shares_within_0.3_eV_of_the_conduction_band_bottom_percent": {"Ba 5d": 71, "Sb 5p": 14, "Al 3p": 2, "Sb 5s": 1, "the rest": 11}, "shares_of_the_highest_filled_state_percent": {"Sb 5p": 88, "Ba 5d": 7, "Sb 5s": 1, "the rest": 4}, "shares_of_the_lowest_empty_state_percent": {"Ba 5d": 73, "Sb 5p": 13, "Sb 5s": 1, "the rest": 13}}, "structure": {"cell": {"a": 21.16, "b": 7.212, "c": 14.128}, "sites": [["Ba", "8f", 0, 0.1845, 0.1483], ["Ba", "16g", 0.1744, 0.1941, 0.8707], ["Al", "8d", 0.415, 0, 0], ["Sb", "8f", 0, 0.2049, 0.3989], ["Sb", "16g", 0.1589, 0.1996, 0.6197]], "relaxed_in": "r²SCAN+rVV10", "starting_structure": "a calculated one from the Materials Project"}, "ground_state": {"method": "r²SCAN+rVV10", "program": "our DFT code", "energy_above_hull_meV_per_atom": 0, "magnetic_order": "none"}, "notes_on_the_results": {"notes": ["Part of Al 3p lies far down, among the s bands, which pull its lower mark down to −9.7 eV, and can pull its centre too, which comes out at −4.09 eV, so neither is given as a value.", "The highest energy at which Ba 5p holds most of the states is −13.31 eV, and the next band begins 3.50 eV above that.", "The remaining notes are on the crystal's structure and ground state.", "Learned potentials relaxed some other structures of this formula and put them higher, and DFT didn't calculate them, so one may still be lower.", "The ground state's band edges weren't searched for again with spin–orbit coupling, so its gap with that may be too wide."]}, "run_times": {"this_property": ["Our DFT code, r²SCAN+rVV10 single point with density of states, 2 runs (28 atoms, 75 k-points, 256-point k-mesh for the density of states): 2.4 to 2.6 min each on 16 vCPUs (AMD EPYC).", "Of these, the runs added for the analysis of the shells (methods run: r²SCAN+rVV10) used 38 vCPU-minutes.", "Of these, the runs added for the analysis of the band edges (methods run: r²SCAN+rVV10) used 42 vCPU-minutes.", "A calculation may also rest on runs that weren't added for it."]}}